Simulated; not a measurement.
{"formula": "Sr3C3Te", "space_group": "P-6m2", "property": "refractive index and optical absorption", "method": {"name": "r²SCAN by independent particles, moved to HSE06's gap, without excitons, local fields, phonons or spin–orbit coupling", "program": "dft", "known_error": "In our tests on 54 crystals with direct gaps over 1.2 eV, it missed the refractive index measured below the gap by 3% on average, while Abbe numbers were about a quarter too high, and absorption near the edge was often only half the measured."}, "notes": ["Local fields, which are strong in a molecule or a molecular ion, would lower the index most along its bonds, and can halve the birefringence. If p, d or f levels of Te form a band edge, spin–orbit coupling mixes them, which can brighten a weak or forbidden transition, though not one that parity forbids, and can shrink the spread between polarisations.", "The onsets share the error of HSE06's gap. In our tests on 150 semiconductors to which it gave 1 to 4 eV, HSE06 missed the measured gap by 0.3 eV on average, and was up to about 1 eV too narrow in ionic ones.", "The remaining notes are on the crystal's structure and ground state.", "The gap in r²SCAN is typically 20 to 30% too narrow, by our tests.", "With spin–orbit coupling a gap in r²SCAN is usually too narrow, so it needn't be nearer the real one than the gap without."], "caution": "Some of these results are doubtful; see the notes after them.", "values": {"refractive_index_at_long_wavelengths": 2.35, "electronic_permittivity": 5.54, "refractive_index_at_589_nm": 2.72, "refractive_index_at_589_nm_by_polarisation": {"across c": 2.31, "along c": 3.39}, "birefringence_at_long_wavelengths": 0.517, "birefringence_at_589_nm": 1.081, "abbe_number": null, "onset_of_direct_absorption_at_1_per_μm_eV": 2.36, "onset_above_band_gap_eV": 0.65, "onset_of_direct_absorption_at_10_per_μm_eV": 2.4, "direct_absorption_at_589_nm_per_μm": 0, "efficiency_of_an_ideal_solar_cell_0.5_μm_thick_by_direct_absorption_percent": 10.2}, "structure": {"cell": {"a": 4.425, "c": 10.023}, "sites": [["Sr", "1a", 0, 0, 0], ["Sr", "2h", "1/3", "2/3", 0.2923], ["C", "1e", "2/3", "1/3", 0], ["C", "2i", "2/3", "1/3", 0.1332], ["Te", "1b", 0, 0, 0.5]], "relaxed_in": "r²SCAN", "starting_structure": "a calculated one from the Open Quantum Materials Database"}, "ground_state": {"method": "r²SCAN", "program": "dft", "energy_above_hull_meV_per_atom": 87, "magnetic_order": "none"}, "notes_on_the_results": {"notes": ["Every transition is moved up by 0.47 eV, which makes the least direct gap 2.36 eV, as in HSE06. The band gap in HSE06 is 1.71 eV, and without phonons nothing is absorbed between the two.", "The transition across r²SCAN's least direct gap, at A, is forbidden or nearly so: its Kane energy 2|p|²/m is under 0.01 eV. The first transition at that point whose mean Kane energy is 1 eV or more lies 1.40 eV higher. But absorption is strong just above that gap, so the transition across the least direct gap doesn't describe the edge.", "Some polarisation reaches 1 per μm at 2.36 eV, and at 2.54 eV all of them do, a spread of 0.18 eV. By axis, it is first reached at 2.54 eV across c and 2.36 eV along c.", "Up to 9 eV, the mean ε₂, smoothed by 0.1 eV, has peaks of 4.5 at 2.6 eV, 5.5 at 4.7 eV and 7.0 at 6.3 eV.", "The mean index rises by 0.2563 from 656 to 486 nm, for an Abbe number of 6.7, which doesn't count, since the crystal absorbs at or near those wavelengths.", "Sunlight (AM1.5G) offers 22.1 mA/cm² above the band gap of 1.71 eV, of which a film 500 nm thick on a mirror, with no reflection at its front, absorbs 8.0 by direct transitions. With only the radiative loss of a perfect absorber with that gap, a film's efficiency would be 10.2%. With so indirect a gap a real film also absorbs with a phonon's help, as silicon does, and could be far more efficient.", "Spin–orbit coupling, which is left out, narrows the least direct gap by 0.13 eV, and may move the onsets by as much."]}, "run_times": {"this_property": ["HSE06 single point with band energies (7 atoms, 108 k-points, bands at 5 k-points): 16 s on 16 vCPUs (AMD EPYC).", "r²SCAN single point with independent-particle optics (7 atoms, 147 k-points, 76 bands, k·p interpolation between the k-points): 35 s on 4 vCPUs (AMD EPYC).", "r²SCAN single point with independent-particle optics (7 atoms, 147 k-points, 1 k-point for the optics, 28 empty bands): 11 s on 4 vCPUs (AMD EPYC).", "Together these used 7.3 vCPU-minutes."]}}